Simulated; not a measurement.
{"formula": "SnW3(PO4)6", "space_group": "P1", "property": "effective masses", "method": {"name": "r²SCAN+U without spin–orbit coupling or phonons, as the bare bands' conductivity masses, averaged over each edge's carriers at 300 K", "program": "The DFT code and BoltzTraP2 26.3.1"}, "notes": ["A carrier's mass is the harmonic mean over directions.", "The distance to the next band is the least at one k-point, among the states within 0.1 eV of the edge.", "A density-of-states mass is that of one band with both spins which would hold as many carriers.", "Spin–orbit coupling on its heavy atoms can change the masses markedly.", "The moments are held in their order, which a real crystal may have lost at 300 K. Another order, even of nearly the same energy, can halve or double a heavy mass.", "Values are capped at 50 mₑ. A heavier mass is only rough, and the interpolation's noise can make it far too light.", "These masses can depend strongly on the U, and with the same U two codes differed by a quarter in one of our tests. Real carriers in such a crystal may hop as small polarons, which are left out.", "Coordinates of k are in the reciprocal axes of the conventional cell.", "The remaining notes are on the crystal's structure and ground state.", "The gap in r²SCAN+U may be too narrow, but a U on Mo or W can also open a gap in a crystal that is really a metal.", "The magnetic orders were compared without spin–orbit coupling, which is strong on W, and can change which is lowest.", "r²SCAN+U can choose the wrong magnetic order, or give one to a crystal that really has none.", "With a U, an order of the d orbitals can distort a crystal far more than it really does."], "caution": "Some of these results are doubtful; see the notes after them.", "values": {"electron_mass_mₑ": 13, "electron_masses_by_direction_mₑ": {"at 24° from b": 9.1, "at 11° from c": 15, "at 11° from the normal to the bc plane": 19}, "electron_density_of_states_mass_mₑ": 4.5, "effective_density_of_conduction_states_at_300_K_per_cm3": 2.4e+20, "conduction_bottom_at": "zone-boundary point k = (0.5, 0, −0.5)", "distance_to_the_next_conduction_band_of_its_spin_eV": 0.01, "distance_to_the_conduction_bottom_of_the_other_spin_eV": 0.57, "hole_mass_mₑ": 29, "hole_masses_by_direction_mₑ": {"at 3° from a": 21, "at 17° from c": 26, "at 17° from the normal to the ac plane": "over 50"}, "hole_density_of_states_mass_mₑ": 10, "effective_density_of_valence_states_at_300_K_per_cm3": 8e+20, "valence_top_at": "zone-boundary point k = (0.5, −0.5, 0.5)", "distance_to_the_next_valence_band_of_its_spin_eV": 0.03, "distance_to_the_valence_top_of_the_other_spin_eV": 2.16}, "structure": {"cell": {"a": 8.566, "b": 8.582, "c": 8.921, "alpha": 118.7, "beta": 90.19, "gamma": 119.73}, "sites": [["Sn", "1a", 0, 0, 0], ["W", "1a", 0.2922, 0.5876, 0.8714], ["W", "1a", 0.5013, 0.9992, 0.5053], ["W", "1a", 0.7828, 0.5795, 0.3591], ["P", "1a", 0.1051, 0.7911, 0.1826], ["P", "1a", 0.1808, 0.7939, 0.686], ["P", "1a", 0.3916, 0.5062, 0.1889], ["P", "1a", 0.6162, 0.508, 0.6873], ["P", "1a", 0.6749, 0.0721, 0.1796], ["P", "1a", 0.8945, 0.0743, 0.6809], ["O", "1a", 0.0192, 0.6751, 0.5205], ["O", "1a", 0.0891, 0.274, 0.7309], ["O", "1a", 0.1206, 0.968, 0.1692], ["O", "1a", 0.1419, 0.6496, 0.0135], ["O", "1a", 0.1767, 0.9601, 0.8554], ["O", "1a", 0.1854, 0.6267, 0.7033], ["O", "1a", 0.1948, 0.3221, 0.153], ["O", "1a", 0.2626, 0.8986, 0.3502], ["O", "1a", 0.3688, 0.9243, 0.6551], ["O", "1a", 0.3964, 0.5583, 0.0464], ["O", "1a", 0.4482, 0.7078, 0.3734], ["O", "1a", 0.4565, 0.5422, 0.7436], ["O", "1a", 0.4941, 0.9029, 0.016], ["O", "1a", 0.542, 0.4613, 0.1926], ["O", "1a", 0.5501, 0.2879, 0.6485], ["O", "1a", 0.6265, 0.0624, 0.3448], ["O", "1a", 0.6277, 0.5121, 0.5212], ["O", "1a", 0.739, 0.2902, 0.2188], ["O", "1a", 0.7453, 0.1202, 0.6626], ["O", "1a", 0.7992, 0.6759, 0.845], ["O", "1a", 0.8282, 0.0309, 0.1515], ["O", "1a", 0.8614, 0.8857, 0.4995], ["O", "1a", 0.8774, 0.029, 0.8277], ["O", "1a", 0.9148, 0.6399, 0.183]], "relaxed_in": "r²SCAN+U (U = 3 eV on W)", "starting_structure": "a calculated one from the Materials Project"}, "ground_state": {"method": "r²SCAN+U", "program": "dft", "energy_above_hull_meV_per_atom": 5, "magnetic_order": "ferromagnetic"}, "notes_on_the_results": {"notes": ["Holes, whose edge lies at the zone-boundary point k = (0.5, −0.5, 0.5): 21.2 mₑ at 3° from a, 26.4 at 17° from c and 59 at 17° from the normal to the ac plane, with a harmonic mean of 29.4. Their density-of-states mass, that of one band with both spins which would hold as many carriers as all their valleys do, is 10.1 mₑ. At the edge's own wavevector, the next band of its spin lies 0.09 eV lower. Among the states within 0.1 eV of the edge, that vertical distance falls to about 0.03 eV. The other spin's edge lies about 2.16 eV lower.", "HSE06 puts the valence top at zone-boundary point k = (0, 0, 0.5), so the holes' masses may differ from these.", "The remaining notes are on the crystal's structure and ground state.", "The crystal's relaxation began in space group R3 with 34 atoms in the primitive cell, and didn't keep that symmetry."], "on_the_method": {"known_error": "We have no test on magnets or on bands as narrow as its electrons' and holes', whose masses depend strongly on the functional and the U, and whose real carriers often hop as small polarons."}}, "run_times": {"this_property": ["r²SCAN+U single point with band energies, 4 runs (34 atoms, 120 k-points, spin-polarised): from 2.6 min (bands at 63 k-points) to 9.3 min (bands at 320 k-points) on 16 vCPUs (AMD EPYC), summing to 22 min.", "BoltzTraP2, band interpolation and Boltzmann transport (34 atoms, 7 bands, 319 irreducible k-points): 4 s on 4 vCPUs (AMD EPYC).", "Together these used 5.8 vCPU-hours."]}}